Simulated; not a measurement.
{"formula": "RbK2InBr4", "space_group": "P2/m", "property": "effective masses", "method": {"name": "r²SCAN+rVV10 without spin–orbit coupling or phonons, as the bare bands' conductivity masses, averaged over each edge's carriers at 300 K", "program": "The DFT code and BoltzTraP2 26.3.1", "known_error": "We have no test on bands as narrow as its holes', whose masses depend strongly on the functional, and whose real carriers often hop as small polarons, while in our tests the electrons' masses of 12 semiconductors were 8% off HSE06's."}, "notes": ["A carrier's mass is the harmonic mean over directions.", "The distance to the next band is the least at one k-point, among the states within 0.1 eV of the edge.", "Spin–orbit coupling on its heavy atoms can change the masses markedly.", "Coordinates of k are in the reciprocal axes of the conventional cell.", "The remaining notes are on the crystal's structure and ground state.", "The gap of a halide in r²SCAN+rVV10 is typically 25 to 35% too narrow, by our tests."], "values": {"electron_mass_mₑ": 0.65, "electron_masses_by_direction_mₑ": {"along b": 0.44, "at 2° from the normal to the ab plane": 0.63, "at 2° from a": 1.3}, "electron_density_of_states_mass_mₑ": 0.68, "effective_density_of_conduction_states_at_300_K_per_cm3": 1.4e+19, "conduction_bottom_at": "zone-boundary point k = (0.5, 0, 0)", "distance_to_the_next_conduction_band_eV": 0.75, "hole_mass_mₑ": 4.3, "hole_masses_by_direction_mₑ": {"at 4° from the normal to the ab plane": 2.5, "along b": 6.6, "at 4° from a": 7.0}, "hole_density_of_states_mass_mₑ": 9.7, "effective_density_of_valence_states_at_300_K_per_cm3": 7.5e+20, "valence_top_at": "zone-boundary point k = (0, 0, 0.5)", "distance_to_the_next_valence_band_eV": 1.31}, "structure": {"cell": {"a": 8.073, "b": 4.672, "c": 8.165, "beta": 109.28}, "sites": [["Rb", "1a", 0, 0, 0], ["K", "1f", 0, 0.5, 0.5], ["K", "1g", 0.5, 0, 0.5], ["In", "1e", 0.5, 0.5, 0], ["Br", "2m", 0.2515, 0, 0.7423], ["Br", "2n", 0.258, 0.5, 0.2602]], "relaxed_in": "r²SCAN+rVV10", "starting_structure": "a calculated one from the Alexandria database"}, "ground_state": {"method": "r²SCAN+rVV10", "program": "dft", "energy_above_hull_meV_per_atom": 29, "magnetic_order": "none"}, "run_times": {"this_property": ["r²SCAN+rVV10 single point with band energies, 5 runs (8 atoms, 32 k-points): from 4 s (bands at 63 k-points) to 15 s (bands at 256 k-points) on 16 vCPUs (Intel Xeon), summing to 53 s.", "BoltzTraP2, band interpolation and Boltzmann transport (8 atoms, 2 bands, 573 irreducible k-points): 5 s on 4 vCPUs (Intel Xeon).", "Together these used 14 vCPU-minutes."]}}